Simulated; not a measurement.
{"formula": "Cs6UO6", "space_group": "R-3", "property": "band gap", "method": {"name": "HSE06, without phonons or spin–orbit coupling, but for the values that name the coupling", "program": "dft", "known_error": "In our three tests on gaps that end in an empty f level, HSE06 without spin–orbit coupling lay 0 to 1.1 eV above the measured optical gap."}, "notes": ["The change that spin–orbit coupling makes to the gap is from HSE06 made self-consistent with it.", "Coordinates of k are in the reciprocal axes of the conventional cell."], "values": {"band_gap_eV": 3.65, "gap_type": "indirect", "valence_top_at": "zone-boundary point k = (0.5, 0.5, 0)", "conduction_bottom_at": "Γ", "least_direct_gap_eV": 3.93, "least_direct_gap_at": "Γ", "band_gap_with_spin_orbit_eV": 3.44, "least_direct_gap_with_spin_orbit_eV": 3.62}, "structure": {"cell": {"a": 10.618, "c": 9.677}, "sites": [["Cs", "18f", 0.0454, 0.2443, 0.6669], ["U", "3a", 0, 0, 0], ["O", "18f", 0.0292, 0.1752, 0.1251]], "relaxed_in": "r²SCAN+rVV10", "starting_structure": "a guess, made by putting other elements into another crystal's structure, and relaxing or resizing it with learned potentials"}, "ground_state": {"method": "r²SCAN+rVV10", "program": "dft", "energy_above_hull_meV_per_atom": 0, "band_gap_eV": 2.56, "band_gap_with_spin_orbit_eV": 2.29, "magnetic_order": "none"}, "run_times": {"this_property": ["HSE06 single point with band energies, 2 runs (13 atoms, bands at 2 k-points): 62 s (54 k-points) and 77 s (3×3×3 k-mesh) on 16 vCPUs.", "HSE06+SOC single point with band energies (13 atoms, 3×3×3 k-mesh, bands at 2 k-points): 6.5 min on 16 vCPUs (Intel Xeon).", "Together these used 2.3 vCPU-hours."]}}